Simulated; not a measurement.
{"material": "amorphous Hf₀.₉Zr₀.₁O₂ on GaN", "family": "amorphous insulators on GaN and silicon carbide", "design": {"channel": "GaN", "host": "Hf", "guest": "Zr", "share": 0.1, "nitrogen": 0}, "what": "one periodic stack of amorphous Hf₀.₉Zr₀.₁O₂ and GaN(0001), with two interfaces", "formula": "Ga120Hf32Zr3H18N120O79", "method": "Quenched from the melt with the learned potential PET-MAD, and partly relaxed in r²SCAN with the channel's inner planes held. The barriers use this stack's line-up, HSE06 edges for the channel, and dielectric-dependent PBE0 edges for the vibrating glass. The channel is two mirrored halves, whose backs are capped with hydrogen and face each other across a gap.", "check_against_measurements": {"summary": "Barriers for holes were compared with 18 photoemission values from three groups, mostly of simple oxides on GaN. A change of insulator within one group's values was 0.63 eV off, against 1.03 eV for predicting no change, but among the metal oxides alone it was hardly better than predicting no change. Barriers for electrons failed the same check (1.6 eV off, no better than no change), and oxynitrides, the interface's own dipole and the other properties are unchecked.", "properties": {"barrier for holes": {"bar": "missed, with an error in a change of 0.63 eV, where 0.5 was allowed and predicting no change gives 1.03", "least_change_taken_as_resolved": "0.65 eV"}}, "failed": {"barrier for electrons": "an error in a change of 1.63 eV, against a bar of 0.50 and 1.60 for predicting no change"}}, "known_limit": "Against 12 measured cases on GaN and SiC, ten of this method's conduction edges were within about 0.8 eV, as often high as low. MgO's was about 3 eV too low, and that of an oxide of Al and Ti 1.5 eV too high. So a change in the barrier for electrons between insulators was no better than predicting none.", "caveats": ["By our own rule, a cell is partly crystallised if its cations' strongest Bragg peak is over half a perfect crystal's. Glassy ones have 0.15 to 0.4 of it, and some lie between.", "The hybrid's gaps of these glasses can miss those of real films by about 2 eV either way. Silica's is 9.9 eV against a measured 8.9 (Afanas'ev and Stesmans, 2000), and MgO's barriers on GaN are 2.3 eV for holes and 0.1 for electrons, against a measured 1.2 and 2.8 (Supardan and colleagues, 2019)."], "against_photoemission": "This very pair wasn't compared. In the check's HfO₂ on GaN, the barrier for holes is 0.31 eV above the median of 2 series of measurements (whose values span 1.3 eV). This design may miss by another amount.", "quench_ps": 13.8, "partly_crystallised": false, "strongest_bragg_peak_of_the_cations": 0.329, "barriers_ev": {"electrons": 1.614, "holes": 1.357}, "r2scan_gap_at_one_k_point_ev": 2.416, "largest_force_left_ev_angstrom": 0.115, "structure_from_learned_potential": {"lattice_angstrom": [[9.567, 5.524, 0.0], [-9.567, 5.524, 0.0], [0.0, 0.0, 44.607]], "sites_fractional": [["Ga", 0.9946, 0.4953, 0.6278], ["Ga", 0.1628, 0.8323, 0.6281], ["Ga", 0.9938, 0.9963, 0.6286], ["Ga", 0.1623, 0.328, 0.6288], ["Ga", 0.3278, 0.6638, 0.6303], ["Ga", 0.3303, 0.1633, 0.6293], ["Ga", 0.4991, 0.4966, 0.6306], ["Ga", 0.6631, 0.8264, 0.6294], ["Ga", 0.4926, 0.9919, 0.6277], ["Ga", 0.6603, 0.326, 0.6277], ["Ga", 0.828, 0.6613, 0.6279], ["Ga", 0.8246, 0.1629, 0.6296], ["N", 0.1609, 0.6633, 0.6146], ["N", 0.3292, 0.9974, 0.614], ["N", 0.1618, 0.1618, 0.6146], ["N", 0.3303, 0.4971, 0.6163], ["N", 0.4968, 0.8268, 0.615], ["N", 0.4958, 0.3301, 0.6147], ["N", 0.6634, 0.6625, 0.614], ["N", 0.8281, 0.9975, 0.615], ["N", 0.6594, 0.1594, 0.6139], ["N", 0.8279, 0.4947, 0.6141], ["N", 0.9946, 0.8303, 0.6145], ["N", 0.9946, 0.3277, 0.6149], ["Ga", 0.1663, 0.6664, 0.5709], ["Ga", 0.333, 0.0002, 0.5705], ["Ga", 0.1662, 0.166, 0.5709], ["Ga", 0.3335, 0.5, 0.5717], ["Ga", 0.4999, 0.8323, 0.5711], ["Ga", 0.4993, 0.3332, 0.571], ["Ga", 0.6661, 0.6662, 0.5708], ["Ga", 0.8326, 0.9997, 0.5712], ["Ga", 0.6661, 0.1657, 0.5705], ["Ga", 0.8327, 0.4995, 0.5705], ["Ga", 0.9994, 0.8332, 0.5707], ["Ga", 0.9992, 0.3321, 0.5709], ["N", 0.0, 0.5, 0.5564], ["N", 0.1667, 0.8333, 0.5564], ["N", 0.0, 0.0, 0.5564], ["N", 0.1667, 0.3333, 0.5564], ["N", 0.3333, 0.6667, 0.5564], ["N", 0.3333, 0.1667, 0.5564], ["N", 0.5, 0.5, 0.5564], ["N", 0.6667, 0.8333, 0.5564], ["N", 0.5, 0.0, 0.5564], ["N", 0.6667, 0.3333, 0.5564], ["N", 0.8333, 0.6667, 0.5564], ["N", 0.8333, 0.1667, 0.5564], ["Ga", 0.0, 0.5, 0.5125], ["Ga", 0.1667, 0.8333, 0.5125], ["Ga", 0.0, 0.0, 0.5125], ["Ga", 0.1667, 0.3333, 0.5125], ["Ga", 0.3333, 0.6667, 0.5125], ["Ga", 0.3333, 0.1667, 0.5125], ["Ga", 0.5, 0.5, 0.5125], ["Ga", 0.6667, 0.8333, 0.5125], ["Ga", 0.5, 0.0, 0.5125], ["Ga", 0.6667, 0.3333, 0.5125], ["Ga", 0.8333, 0.6667, 0.5125], ["Ga", 0.8333, 0.1667, 0.5125], ["N", 0.1667, 0.6667, 0.4982], ["N", 0.3333, 1.0, 0.4982], ["N", 0.1667, 0.1667, 0.4982], ["N", 0.3333, 0.5, 0.4982], ["N", 0.5, 0.8333, 0.4982], ["N", 0.5, 0.3333, 0.4982], ["N", 0.6667, 0.6667, 0.4982], ["N", 0.8333, 1.0, 0.4982], ["N", 0.6667, 0.1667, 0.4982], ["N", 0.8333, 0.5, 0.4982], ["N", 0.0, 0.8333, 0.4982], ["N", 1.0, 0.3333, 0.4982], ["Ga", 0.1667, 0.6667, 0.4543], ["Ga", 0.3333, 1.0, 0.4543], ["Ga", 0.1667, 0.1667, 0.4543], ["Ga", 0.3333, 0.5, 0.4543], ["Ga", 0.5, 0.8333, 0.4543], ["Ga", 0.5, 0.3333, 0.4543], ["Ga", 0.6667, 0.6667, 0.4543], ["Ga", 0.8333, 1.0, 0.4543], ["Ga", 0.6667, 0.1667, 0.4543], ["Ga", 0.8333, 0.5, 0.4543], ["Ga", 0.0, 0.8333, 0.4543], ["Ga", 1.0, 0.3333, 0.4543], ["N", 0.0, 0.5, 0.44], ["N", 0.1667, 0.8333, 0.44], ["N", 0.0, 0.0, 0.44], ["N", 0.1667, 0.3333, 0.44], ["N", 0.3333, 0.6667, 0.44], ["N", 0.3333, 0.1667, 0.44], ["N", 0.5, 0.5, 0.44], ["N", 0.6667, 0.8333, 0.44], ["N", 0.5, 0.0, 0.44], ["N", 0.6667, 0.3333, 0.44], ["N", 0.8333, 0.6667, 0.44], ["N", 0.8333, 0.1667, 0.44], ["Ga", 0.0, 0.5, 0.3961], ["Ga", 0.1667, 0.8333, 0.3961], ["Ga", 0.0, 0.0, 0.3961], ["Ga", 0.1667, 0.3333, 0.3961], ["Ga", 0.3333, 0.6667, 0.3961], ["Ga", 0.3333, 0.1667, 0.3961], ["Ga", 0.5, 0.5, 0.3961], ["Ga", 0.6667, 0.8333, 0.3961], ["Ga", 0.5, 0.0, 0.3961], ["Ga", 0.6667, 0.3333, 0.3961], ["Ga", 0.8333, 0.6667, 0.3961], ["Ga", 0.8333, 0.1667, 0.3961], ["N", 0.1667, 0.6667, 0.3818], ["N", 0.3333, 1.0, 0.3818], ["N", 0.1667, 0.1667, 0.3818], ["N", 0.3333, 0.5, 0.3818], ["N", 0.5, 0.8333, 0.3818], ["N", 0.5, 0.3333, 0.3818], ["N", 0.6667, 0.6667, 0.3818], ["N", 0.8333, 1.0, 0.3818], ["N", 0.6667, 0.1667, 0.3818], ["N", 0.8333, 0.5, 0.3818], ["N", 0.0, 0.8333, 0.3818], ["N", 1.0, 0.3333, 0.3818], ["H", 0.3333, 1.0, 0.3589], ["H", 0.1667, 0.1667, 0.3589], ["H", 0.3333, 0.5, 0.3589], ["H", 0.5, 0.8333, 0.3589], ["H", 0.6667, 0.6667, 0.3589], ["H", 0.6667, 0.1667, 0.3589], ["H", 0.8333, 0.5, 0.3589], ["H", 0.0, 0.8333, 0.3589], ["H", 1.0, 0.3333, 0.3589], ["Ga", 0.0004, 0.5042, 0.9992], ["Ga", 0.1672, 0.8345, 0.9989], ["Ga", 0.9993, 0.9984, 0.9969], ["Ga", 0.1657, 0.3343, 0.0], ["Ga", 0.3344, 0.6665, 0.0005], ["Ga", 0.3337, 0.1686, 0.9999], ["Ga", 0.5012, 0.5018, 0.0033], ["Ga", 0.6666, 0.8352, 0.0014], ["Ga", 0.4974, 0.9975, 0.0016], ["Ga", 0.6673, 0.3334, 0.0013], ["Ga", 0.8312, 0.6704, 0.999], ["Ga", 0.8287, 0.1634, 0.998], ["N", 0.1673, 0.6692, 0.0142], ["N", 0.331, 0.0011, 0.014], ["N", 0.1646, 0.1647, 0.0132], ["N", 0.3319, 0.4999, 0.0153], ["N", 0.4991, 0.8325, 0.0154], ["N", 0.4991, 0.3321, 0.015], ["N", 0.6681, 0.6695, 0.0152], ["N", 0.8364, 0.0012, 0.0137], ["N", 0.6648, 0.1649, 0.0146], ["N", 0.8346, 0.5051, 0.0143], ["N", 0.0006, 0.8332, 0.013], ["N", 0.9962, 0.3333, 0.0123], ["Ga", 0.1666, 0.6672, 0.0579], ["Ga", 0.3327, 1.0, 0.0581], ["Ga", 0.1659, 0.1657, 0.0575], ["Ga", 0.3327, 0.5001, 0.0587], ["Ga", 0.4998, 0.8329, 0.0587], ["Ga", 0.4998, 0.3325, 0.0586], ["Ga", 0.6678, 0.6675, 0.0587], ["Ga", 0.8347, 0.0007, 0.0576], ["Ga", 0.6671, 0.1664, 0.0582], ["Ga", 0.8342, 0.5015, 0.058], ["Ga", 0.0002, 0.8335, 0.0573], ["Ga", 0.999, 0.3332, 0.0572], ["N", 0.0, 0.5, 0.0726], ["N", 0.1667, 0.8333, 0.0726], ["N", 0.0, 0.0, 0.0726], ["N", 0.1667, 0.3333, 0.0726], ["N", 0.3333, 0.6667, 0.0726], ["N", 0.3333, 0.1667, 0.0726], ["N", 0.5, 0.5, 0.0726], ["N", 0.6667, 0.8333, 0.0726], ["N", 0.5, 0.0, 0.0726], ["N", 0.6667, 0.3333, 0.0726], ["N", 0.8333, 0.6667, 0.0726], ["N", 0.8333, 0.1667, 0.0726], ["Ga", 0.0, 0.5, 0.1164], ["Ga", 0.1667, 0.8333, 0.1164], ["Ga", 0.0, 0.0, 0.1164], ["Ga", 0.1667, 0.3333, 0.1164], ["Ga", 0.3333, 0.6667, 0.1164], ["Ga", 0.3333, 0.1667, 0.1164], ["Ga", 0.5, 0.5, 0.1164], ["Ga", 0.6667, 0.8333, 0.1164], ["Ga", 0.5, 0.0, 0.1164], ["Ga", 0.6667, 0.3333, 0.1164], ["Ga", 0.8333, 0.6667, 0.1164], ["Ga", 0.8333, 0.1667, 0.1164], ["N", 0.1667, 0.6667, 0.1308], ["N", 0.3333, 1.0, 0.1308], ["N", 0.1667, 0.1667, 0.1308], ["N", 0.3333, 0.5, 0.1308], ["N", 0.5, 0.8333, 0.1308], ["N", 0.5, 0.3333, 0.1308], ["N", 0.6667, 0.6667, 0.1308], ["N", 0.8333, 1.0, 0.1308], ["N", 0.6667, 0.1667, 0.1308], ["N", 0.8333, 0.5, 0.1308], ["N", 0.0, 0.8333, 0.1308], ["N", 1.0, 0.3333, 0.1308], ["Ga", 0.1667, 0.6667, 0.1747], ["Ga", 0.3333, 1.0, 0.1747], ["Ga", 0.1667, 0.1667, 0.1747], ["Ga", 0.3333, 0.5, 0.1747], ["Ga", 0.5, 0.8333, 0.1747], ["Ga", 0.5, 0.3333, 0.1747], ["Ga", 0.6667, 0.6667, 0.1747], ["Ga", 0.8333, 1.0, 0.1747], ["Ga", 0.6667, 0.1667, 0.1747], ["Ga", 0.8333, 0.5, 0.1747], ["Ga", 0.0, 0.8333, 0.1747], ["Ga", 1.0, 0.3333, 0.1747], ["N", 0.0, 0.5, 0.189], ["N", 0.1667, 0.8333, 0.189], ["N", 0.0, 0.0, 0.189], ["N", 0.1667, 0.3333, 0.189], ["N", 0.3333, 0.6667, 0.189], ["N", 0.3333, 0.1667, 0.189], ["N", 0.5, 0.5, 0.189], ["N", 0.6667, 0.8333, 0.189], ["N", 0.5, 0.0, 0.189], ["N", 0.6667, 0.3333, 0.189], ["N", 0.8333, 0.6667, 0.189], ["N", 0.8333, 0.1667, 0.189], ["Ga", 0.0, 0.5, 0.2329], ["Ga", 0.1667, 0.8333, 0.2329], ["Ga", 0.0, 0.0, 0.2329], ["Ga", 0.1667, 0.3333, 0.2329], ["Ga", 0.3333, 0.6667, 0.2329], ["Ga", 0.3333, 0.1667, 0.2329], ["Ga", 0.5, 0.5, 0.2329], ["Ga", 0.6667, 0.8333, 0.2329], ["Ga", 0.5, 0.0, 0.2329], ["Ga", 0.6667, 0.3333, 0.2329], ["Ga", 0.8333, 0.6667, 0.2329], ["Ga", 0.8333, 0.1667, 0.2329], ["N", 0.1667, 0.6667, 0.2472], ["N", 0.3333, 1.0, 0.2472], ["N", 0.1667, 0.1667, 0.2472], ["N", 0.3333, 0.5, 0.2472], ["N", 0.5, 0.8333, 0.2472], ["N", 0.5, 0.3333, 0.2472], ["N", 0.6667, 0.6667, 0.2472], ["N", 0.8333, 1.0, 0.2472], ["N", 0.6667, 0.1667, 0.2472], ["N", 0.8333, 0.5, 0.2472], ["N", 0.0, 0.8333, 0.2472], ["N", 1.0, 0.3333, 0.2472], ["H", 0.3333, 1.0, 0.2701], ["H", 0.1667, 0.1667, 0.2701], ["H", 0.3333, 0.5, 0.2701], ["H", 0.5, 0.8333, 0.2701], ["H", 0.6667, 0.6667, 0.2701], ["H", 0.6667, 0.1667, 0.2701], ["H", 0.8333, 0.5, 0.2701], ["H", 0.0, 0.8333, 0.2701], ["H", 1.0, 0.3333, 0.2701], ["O", 0.4217, 0.5387, 0.9119], ["Hf", 0.8169, 0.5054, 0.9367], ["O", 0.4838, 0.5177, 0.8535], ["O", 0.9783, 0.1804, 0.7186], ["Hf", 0.3423, 0.3524, 0.9382], ["O", 0.0058, 0.6849, 0.9094], ["O", 0.5075, 0.5047, 0.962], ["Hf", 0.7557, 0.093, 0.8014], ["O", 0.3072, 0.6829, 0.6704], ["O", 0.1594, 0.8486, 0.6695], ["O", 0.1767, 0.8155, 0.7737], ["O", 0.6599, 0.3081, 0.7238], ["Hf", 0.2925, 0.4645, 0.8752], ["O", 0.8453, 0.4059, 0.9005], ["Hf", 0.008, 0.5601, 0.8749], ["O", 0.6588, 0.0093, 0.7202], ["O", 0.9465, 0.256, 0.7904], ["Hf", 0.6798, 0.5591, 0.8676], ["O", 0.1895, 0.0046, 0.9025], ["O", 0.1416, 0.3076, 0.6704], ["O", 0.9277, 0.7373, 0.791], ["O", 0.2034, 0.3748, 0.7819], ["Hf", 0.38, 0.9571, 0.7666], ["Hf", 0.3474, 0.0184, 0.9315], ["O", 0.3347, 0.8529, 0.9039], ["O", 0.0612, 0.0385, 0.7858], ["O", 0.8262, 0.0098, 0.7703], ["Hf", 0.8121, 0.9973, 0.6963], ["O", 0.4109, 0.0367, 0.7228], ["O", 0.6502, 0.498, 0.9105], ["O", 0.4949, 0.6698, 0.7217], ["Hf", 0.618, 0.6673, 0.9314], ["O", 0.6442, 0.3545, 0.8569], ["O", 0.1327, 0.2947, 0.8492], ["O", 0.1707, 0.5485, 0.8954], ["O", 0.1073, 0.731, 0.7189], ["Hf", 0.0475, 0.3801, 0.7002], ["O", 0.9419, 0.4002, 0.8444], ["O", 0.5321, 0.4774, 0.7389], ["O", 0.7932, 0.1442, 0.6713], ["O", 0.9713, 0.4691, 0.6695], ["Hf", 0.1907, 0.6763, 0.9335], ["O", 0.7894, 0.1227, 0.958], ["O", 0.4228, 0.6402, 0.7796], ["O", 0.5163, 0.0807, 0.8577], ["O", 0.3914, 0.8133, 0.7398], ["O", 0.696, 0.2311, 0.8125], ["Hf", 0.6825, 0.2209, 0.8844], ["Hf", 0.9904, 0.8727, 0.9202], ["O", 0.9836, 0.9902, 0.6714], ["Hf", 0.5908, 0.1275, 0.6987], ["O", 0.9564, 0.0026, 0.8905], ["Hf", 0.3787, 0.8751, 0.8583], ["Hf", 0.5929, 0.8316, 0.7524], ["O", 0.0303, 0.5522, 0.7975], ["O", 0.7166, 0.7416, 0.8432], ["O", 0.1873, 0.8484, 0.9551], ["O", 0.1887, 0.3371, 0.9594], ["Hf", 0.5903, 0.3613, 0.7611], ["O", 0.813, 0.6758, 0.9558], ["Hf", 0.4846, 0.2007, 0.8252], ["Hf", 0.8135, 0.4674, 0.6955], ["O", 0.2423, 0.2739, 0.7347], ["Hf", 0.3496, 0.4913, 0.7473], ["O", 0.6464, 0.8258, 0.96], ["Hf", 0.8095, 0.4425, 0.8162], ["Hf", 0.0025, 0.8149, 0.6978], ["O", 0.82, 0.0089, 0.8323], ["Hf", 0.1052, 0.4166, 0.8156], ["Zr", 0.3075, 0.8163, 0.6983], ["O", 0.7856, 0.7499, 0.8989], ["O", 0.5333, 0.5152, 0.6706], ["O", 0.9385, 0.4489, 0.7261], ["O", 0.6678, 0.309, 0.6689], ["O", 0.5946, 0.4073, 0.8063], ["O", 0.5627, 0.9673, 0.7818], ["O", 0.4525, 0.1677, 0.7783], ["O", 0.7945, 0.4655, 0.7717], ["O", 0.8695, 0.5995, 0.8486], ["Hf", 0.5119, 0.6684, 0.8213], ["O", 0.0858, 0.9852, 0.722], ["O", 0.3489, 0.1788, 0.9562], ["Zr", 0.9891, 0.6275, 0.7575], ["O", 0.6037, 0.822, 0.9059], ["O", 0.6953, 0.3531, 0.9612], ["O", 0.2883, 0.5639, 0.8355], ["O", 0.7633, 0.836, 0.7248], ["Zr", 0.177, 0.1607, 0.6965], ["Hf", 0.0536, 0.1809, 0.7631], ["O", 0.3185, 0.1821, 0.8435], ["O", 0.9976, 0.9703, 0.9562], ["O", 0.685, 0.821, 0.6707], ["O", 0.2067, 0.5036, 0.7231], ["O", 0.2548, 0.2822, 0.8968], ["O", 0.474, 0.9718, 0.9602], ["O", 0.6694, 0.7687, 0.7889], ["O", 0.739, 0.0771, 0.8909], ["O", 0.5181, 0.8245, 0.8449], ["O", 0.0077, 0.5434, 0.9576], ["Hf", 0.1451, 0.1197, 0.8661], ["O", 0.8367, 0.6512, 0.6699], ["Hf", 0.1109, 0.816, 0.817], ["Hf", 0.758, 0.9051, 0.8744], ["Hf", 0.6361, 0.9883, 0.9348], ["O", 0.3306, 0.9515, 0.8183], ["O", 0.0422, 0.9311, 0.8378], ["O", 0.3167, 0.6603, 0.9596], ["O", 0.4677, 0.9784, 0.6692], ["Hf", 0.641, 0.645, 0.7023], ["O", 0.1643, 0.733, 0.8514], ["Hf", 0.8755, 0.8864, 0.8029], ["O", 0.5515, 0.1332, 0.9167], ["O", 0.8371, 0.6334, 0.7232], ["O", 0.3191, 0.1703, 0.67]]}, "structure_after_r2scan": {"lattice_angstrom": [[9.567, 5.524, 0.0], [-9.567, 5.524, 0.0], [0.0, 0.0, 44.607]], "sites_fractional": [["Ga", 0.9974, 0.4966, 0.6278], ["Ga", 0.1654, 0.834, 0.6282], ["Ga", 0.9973, 0.9989, 0.6286], ["Ga", 0.1654, 0.3303, 0.6286], ["Ga", 0.33, 0.6656, 0.6306], ["Ga", 0.3333, 0.1652, 0.6292], ["Ga", 0.5014, 0.4989, 0.6308], ["Ga", 0.6664, 0.8285, 0.6297], ["Ga", 0.4952, 0.9938, 0.6279], ["Ga", 0.6631, 0.3284, 0.6282], ["Ga", 0.8308, 0.6633, 0.6283], ["Ga", 0.8259, 0.1633, 0.6294], ["N", 0.1634, 0.665, 0.6147], ["N", 0.3318, 0.9989, 0.614], ["N", 0.165, 0.164, 0.6145], ["N", 0.333, 0.4994, 0.6162], ["N", 0.4995, 0.8285, 0.6152], ["N", 0.4988, 0.3325, 0.6149], ["N", 0.6662, 0.6644, 0.6143], ["N", 0.8307, 0.9989, 0.615], ["N", 0.6613, 0.1616, 0.614], ["N", 0.8307, 0.4967, 0.6144], ["N", 0.997, 0.8321, 0.6147], ["N", 0.9963, 0.3285, 0.6149], ["Ga", 0.1666, 0.6667, 0.5709], ["Ga", 0.3333, 0.0004, 0.5706], ["Ga", 0.1666, 0.1663, 0.5709], ["Ga", 0.3339, 0.5005, 0.5717], ["Ga", 0.5001, 0.8324, 0.5713], ["Ga", 0.4998, 0.3336, 0.5712], ["Ga", 0.6664, 0.6664, 0.5709], ["Ga", 0.8328, 0.9999, 0.5711], ["Ga", 0.6661, 0.166, 0.5706], ["Ga", 0.8329, 0.4998, 0.5707], ["Ga", 0.9995, 0.8332, 0.5708], ["Ga", 0.9994, 0.3322, 0.571], ["N", 0.0, 0.5, 0.5564], ["N", 0.1667, 0.8333, 0.5564], ["N", 0.0, 0.0, 0.5564], ["N", 0.1667, 0.3333, 0.5564], ["N", 0.3333, 0.6667, 0.5564], ["N", 0.3333, 0.1667, 0.5564], ["N", 0.5, 0.5, 0.5564], ["N", 0.6667, 0.8333, 0.5564], ["N", 0.5, 0.0, 0.5564], ["N", 0.6667, 0.3333, 0.5564], ["N", 0.8333, 0.6667, 0.5564], ["N", 0.8333, 0.1667, 0.5564], ["Ga", 0.0, 0.5, 0.5125], ["Ga", 0.1667, 0.8333, 0.5125], ["Ga", 0.0, 0.0, 0.5125], ["Ga", 0.1667, 0.3333, 0.5125], ["Ga", 0.3333, 0.6667, 0.5125], ["Ga", 0.3333, 0.1667, 0.5125], ["Ga", 0.5, 0.5, 0.5125], ["Ga", 0.6667, 0.8333, 0.5125], ["Ga", 0.5, 0.0, 0.5125], ["Ga", 0.6667, 0.3333, 0.5125], ["Ga", 0.8333, 0.6667, 0.5125], ["Ga", 0.8333, 0.1667, 0.5125], ["N", 0.1667, 0.6667, 0.4982], ["N", 0.3333, 1.0, 0.4982], ["N", 0.1667, 0.1667, 0.4982], ["N", 0.3333, 0.5, 0.4982], ["N", 0.5, 0.8333, 0.4982], ["N", 0.5, 0.3333, 0.4982], ["N", 0.6667, 0.6667, 0.4982], ["N", 0.8333, 1.0, 0.4982], ["N", 0.6667, 0.1667, 0.4982], ["N", 0.8333, 0.5, 0.4982], ["N", 0.0, 0.8333, 0.4982], ["N", 1.0, 0.3333, 0.4982], ["Ga", 0.1667, 0.6667, 0.4543], ["Ga", 0.3333, 1.0, 0.4543], ["Ga", 0.1667, 0.1667, 0.4543], ["Ga", 0.3333, 0.5, 0.4543], ["Ga", 0.5, 0.8333, 0.4543], ["Ga", 0.5, 0.3333, 0.4543], ["Ga", 0.6667, 0.6667, 0.4543], ["Ga", 0.8333, 1.0, 0.4543], ["Ga", 0.6667, 0.1667, 0.4543], ["Ga", 0.8333, 0.5, 0.4543], ["Ga", 0.0, 0.8333, 0.4543], ["Ga", 1.0, 0.3333, 0.4543], ["N", 0.0, 0.5, 0.44], ["N", 0.1667, 0.8333, 0.44], ["N", 0.0, 0.0, 0.44], ["N", 0.1667, 0.3333, 0.44], ["N", 0.3333, 0.6667, 0.44], ["N", 0.3333, 0.1667, 0.44], ["N", 0.5, 0.5, 0.44], ["N", 0.6667, 0.8333, 0.44], ["N", 0.5, 0.0, 0.44], ["N", 0.6667, 0.3333, 0.44], ["N", 0.8333, 0.6667, 0.44], ["N", 0.8333, 0.1667, 0.44], ["Ga", 0.0, 0.5, 0.3961], ["Ga", 0.1667, 0.8333, 0.3961], ["Ga", 0.0, 0.0, 0.3961], ["Ga", 0.1667, 0.3333, 0.3961], ["Ga", 0.3333, 0.6667, 0.3961], ["Ga", 0.3333, 0.1667, 0.3961], ["Ga", 0.5, 0.5, 0.3961], ["Ga", 0.6667, 0.8333, 0.3961], ["Ga", 0.5, 0.0, 0.3961], ["Ga", 0.6667, 0.3333, 0.3961], ["Ga", 0.8333, 0.6667, 0.3961], ["Ga", 0.8333, 0.1667, 0.3961], ["N", 0.1667, 0.6667, 0.3818], ["N", 0.3333, 1.0, 0.3818], ["N", 0.1667, 0.1667, 0.3818], ["N", 0.3333, 0.5, 0.3818], ["N", 0.5, 0.8333, 0.3818], ["N", 0.5, 0.3333, 0.3818], ["N", 0.6667, 0.6667, 0.3818], ["N", 0.8333, 1.0, 0.3818], ["N", 0.6667, 0.1667, 0.3818], ["N", 0.8333, 0.5, 0.3818], ["N", 0.0, 0.8333, 0.3818], ["N", 1.0, 0.3333, 0.3818], ["H", 0.3333, 1.0, 0.3589], ["H", 0.1667, 0.1667, 0.3589], ["H", 0.3333, 0.5, 0.3589], ["H", 0.5, 0.8333, 0.3589], ["H", 0.6667, 0.6667, 0.3589], ["H", 0.6667, 0.1667, 0.3589], ["H", 0.8333, 0.5, 0.3589], ["H", 0.0, 0.8333, 0.3589], ["H", 1.0, 0.3333, 0.3589], ["Ga", 0.004, 0.5073, 0.9992], ["Ga", 0.1711, 0.8375, 0.9985], ["Ga", 0.0023, 0.9997, 0.9966], ["Ga", 0.1693, 0.3362, 0.9999], ["Ga", 0.3373, 0.6686, 0.0009], ["Ga", 0.3373, 0.171, 0.9997], ["Ga", 0.5043, 0.5043, 0.0032], ["Ga", 0.669, 0.8371, 0.0014], ["Ga", 0.5011, 0.9998, 0.0016], ["Ga", 0.6709, 0.3358, 0.0012], ["Ga", 0.8338, 0.672, 0.9992], ["Ga", 0.8323, 0.1654, 0.9981], ["N", 0.1705, 0.6722, 0.0143], ["N", 0.3345, 0.0037, 0.0138], ["N", 0.1676, 0.1664, 0.0131], ["N", 0.3349, 0.5017, 0.0154], ["N", 0.502, 0.8348, 0.0155], ["N", 0.5025, 0.3345, 0.0149], ["N", 0.6708, 0.6717, 0.0154], ["N", 0.8396, 0.0029, 0.0137], ["N", 0.6682, 0.1673, 0.0146], ["N", 0.8378, 0.5071, 0.0145], ["N", 0.004, 0.8351, 0.013], ["N", 0.9999, 0.3359, 0.0122], ["Ga", 0.1669, 0.6677, 0.0579], ["Ga", 0.333, 0.0003, 0.058], ["Ga", 0.1662, 0.1659, 0.0573], ["Ga", 0.333, 0.5002, 0.0586], ["Ga", 0.5001, 0.8332, 0.0587], ["Ga", 0.5001, 0.3328, 0.0585], ["Ga", 0.668, 0.6678, 0.0587], ["Ga", 0.8351, 0.0009, 0.0575], ["Ga", 0.6673, 0.1667, 0.0581], ["Ga", 0.8345, 0.5017, 0.058], ["Ga", 0.0006, 0.8337, 0.0572], ["Ga", 0.9995, 0.3336, 0.0572], ["N", 0.0, 0.5, 0.0726], ["N", 0.1667, 0.8333, 0.0726], ["N", 0.0, 0.0, 0.0726], ["N", 0.1667, 0.3333, 0.0726], ["N", 0.3333, 0.6667, 0.0726], ["N", 0.3333, 0.1667, 0.0726], ["N", 0.5, 0.5, 0.0726], ["N", 0.6667, 0.8333, 0.0726], ["N", 0.5, 0.0, 0.0726], ["N", 0.6667, 0.3333, 0.0726], ["N", 0.8333, 0.6667, 0.0726], ["N", 0.8333, 0.1667, 0.0726], ["Ga", 0.0, 0.5, 0.1164], ["Ga", 0.1667, 0.8333, 0.1164], ["Ga", 0.0, 0.0, 0.1164], ["Ga", 0.1667, 0.3333, 0.1164], ["Ga", 0.3333, 0.6667, 0.1164], ["Ga", 0.3333, 0.1667, 0.1164], ["Ga", 0.5, 0.5, 0.1164], ["Ga", 0.6667, 0.8333, 0.1164], ["Ga", 0.5, 0.0, 0.1164], ["Ga", 0.6667, 0.3333, 0.1164], ["Ga", 0.8333, 0.6667, 0.1164], ["Ga", 0.8333, 0.1667, 0.1164], ["N", 0.1667, 0.6667, 0.1308], ["N", 0.3333, 1.0, 0.1308], ["N", 0.1667, 0.1667, 0.1308], ["N", 0.3333, 0.5, 0.1308], ["N", 0.5, 0.8333, 0.1308], ["N", 0.5, 0.3333, 0.1308], ["N", 0.6667, 0.6667, 0.1308], ["N", 0.8333, 1.0, 0.1308], ["N", 0.6667, 0.1667, 0.1308], ["N", 0.8333, 0.5, 0.1308], ["N", 0.0, 0.8333, 0.1308], ["N", 1.0, 0.3333, 0.1308], ["Ga", 0.1667, 0.6667, 0.1747], ["Ga", 0.3333, 1.0, 0.1747], ["Ga", 0.1667, 0.1667, 0.1747], ["Ga", 0.3333, 0.5, 0.1747], ["Ga", 0.5, 0.8333, 0.1747], ["Ga", 0.5, 0.3333, 0.1747], ["Ga", 0.6667, 0.6667, 0.1747], ["Ga", 0.8333, 1.0, 0.1747], ["Ga", 0.6667, 0.1667, 0.1747], ["Ga", 0.8333, 0.5, 0.1747], ["Ga", 0.0, 0.8333, 0.1747], ["Ga", 1.0, 0.3333, 0.1747], ["N", 0.0, 0.5, 0.189], ["N", 0.1667, 0.8333, 0.189], ["N", 0.0, 0.0, 0.189], ["N", 0.1667, 0.3333, 0.189], ["N", 0.3333, 0.6667, 0.189], ["N", 0.3333, 0.1667, 0.189], ["N", 0.5, 0.5, 0.189], ["N", 0.6667, 0.8333, 0.189], ["N", 0.5, 0.0, 0.189], ["N", 0.6667, 0.3333, 0.189], ["N", 0.8333, 0.6667, 0.189], ["N", 0.8333, 0.1667, 0.189], ["Ga", 0.0, 0.5, 0.2329], ["Ga", 0.1667, 0.8333, 0.2329], ["Ga", 0.0, 0.0, 0.2329], ["Ga", 0.1667, 0.3333, 0.2329], ["Ga", 0.3333, 0.6667, 0.2329], ["Ga", 0.3333, 0.1667, 0.2329], ["Ga", 0.5, 0.5, 0.2329], ["Ga", 0.6667, 0.8333, 0.2329], ["Ga", 0.5, 0.0, 0.2329], ["Ga", 0.6667, 0.3333, 0.2329], ["Ga", 0.8333, 0.6667, 0.2329], ["Ga", 0.8333, 0.1667, 0.2329], ["N", 0.1667, 0.6667, 0.2472], ["N", 0.3333, 1.0, 0.2472], ["N", 0.1667, 0.1667, 0.2472], ["N", 0.3333, 0.5, 0.2472], ["N", 0.5, 0.8333, 0.2472], ["N", 0.5, 0.3333, 0.2472], ["N", 0.6667, 0.6667, 0.2472], ["N", 0.8333, 1.0, 0.2472], ["N", 0.6667, 0.1667, 0.2472], ["N", 0.8333, 0.5, 0.2472], ["N", 0.0, 0.8333, 0.2472], ["N", 1.0, 0.3333, 0.2472], ["H", 0.3333, 1.0, 0.2701], ["H", 0.1667, 0.1667, 0.2701], ["H", 0.3333, 0.5, 0.2701], ["H", 0.5, 0.8333, 0.2701], ["H", 0.6667, 0.6667, 0.2701], ["H", 0.6667, 0.1667, 0.2701], ["H", 0.8333, 0.5, 0.2701], ["H", 0.0, 0.8333, 0.2701], ["H", 1.0, 0.3333, 0.2701], ["O", 0.4319, 0.5461, 0.9121], ["Hf", 0.8248, 0.511, 0.9367], ["O", 0.4975, 0.5272, 0.8537], ["O", 0.9916, 0.1933, 0.7179], ["Hf", 0.3513, 0.3574, 0.9379], ["O", 0.0155, 0.6921, 0.9099], ["O", 0.5142, 0.5091, 0.962], ["Hf", 0.7718, 0.0999, 0.8013], ["O", 0.3075, 0.6814, 0.6708], ["O", 0.1655, 0.8521, 0.6694], ["O", 0.1926, 0.8209, 0.7736], ["O", 0.6785, 0.3101, 0.7244], ["Hf", 0.3067, 0.4742, 0.8751], ["O", 0.8546, 0.4126, 0.9007], ["Hf", 0.0194, 0.5674, 0.8752], ["O", 0.6717, 0.0147, 0.7208], ["O", 0.96, 0.2698, 0.791], ["Hf", 0.6929, 0.5665, 0.8675], ["O", 0.2043, 0.0132, 0.9021], ["O", 0.1528, 0.3167, 0.6702], ["O", 0.9443, 0.75, 0.7895], ["O", 0.2184, 0.3874, 0.782], ["Hf", 0.3953, 0.9633, 0.7664], ["Hf", 0.3611, 0.0263, 0.9311], ["O", 0.3501, 0.8601, 0.9045], ["O", 0.0822, 0.0598, 0.7862], ["O", 0.847, 0.0249, 0.7695], ["Hf", 0.8245, 0.0048, 0.6966], ["O", 0.4243, 0.0416, 0.7227], ["O", 0.6599, 0.5061, 0.9105], ["O", 0.5097, 0.6759, 0.7221], ["Hf", 0.6284, 0.6738, 0.9315], ["O", 0.6554, 0.3623, 0.8573], ["O", 0.1489, 0.3068, 0.8485], ["O", 0.1807, 0.5545, 0.896], ["O", 0.1202, 0.7427, 0.7193], ["Hf", 0.068, 0.3963, 0.7005], ["O", 0.959, 0.4095, 0.845], ["O", 0.5472, 0.4816, 0.7391], ["O", 0.7909, 0.1398, 0.6708], ["O", 0.98, 0.4727, 0.6695], ["Hf", 0.1999, 0.6829, 0.9334], ["O", 0.7975, 0.1264, 0.9582], ["O", 0.443, 0.6475, 0.7798], ["O", 0.5199, 0.0871, 0.8594], ["O", 0.4055, 0.8192, 0.7398], ["O", 0.7105, 0.2326, 0.8163], ["Hf", 0.6954, 0.2268, 0.8836], ["Hf", 0.0054, 0.8825, 0.9194], ["O", 0.9928, 0.9988, 0.6712], ["Hf", 0.6037, 0.1314, 0.6984], ["O", 0.9713, 0.0115, 0.8898], ["Hf", 0.392, 0.8809, 0.8584], ["Hf", 0.6073, 0.8394, 0.7522], ["O", 0.0478, 0.5713, 0.7995], ["O", 0.7305, 0.7483, 0.8435], ["O", 0.1988, 0.8572, 0.9551], ["O", 0.1984, 0.3408, 0.9595], ["Hf", 0.6083, 0.3672, 0.761], ["O", 0.8161, 0.677, 0.9567], ["Hf", 0.4973, 0.2064, 0.8253], ["Hf", 0.8255, 0.4719, 0.696], ["O", 0.2539, 0.2835, 0.7343], ["Hf", 0.3658, 0.4991, 0.7475], ["O", 0.6512, 0.8297, 0.9603], ["Hf", 0.8227, 0.4458, 0.8169], ["Hf", 0.0121, 0.8215, 0.6981], ["O", 0.8396, 0.0193, 0.8322], ["Hf", 0.1225, 0.4299, 0.8158], ["Zr", 0.3174, 0.8219, 0.6986], ["O", 0.7992, 0.7582, 0.8993], ["O", 0.5381, 0.5204, 0.6708], ["O", 0.9558, 0.4603, 0.7262], ["O", 0.6761, 0.3149, 0.6693], ["O", 0.6109, 0.4121, 0.8062], ["O", 0.5779, 0.9747, 0.782], ["O", 0.4725, 0.1742, 0.7784], ["O", 0.8122, 0.4677, 0.7723], ["O", 0.8825, 0.6057, 0.8485], ["Hf", 0.5304, 0.681, 0.8216], ["O", 0.0964, 0.9938, 0.7215], ["O", 0.3583, 0.1844, 0.9563], ["Zr", 0.0026, 0.6365, 0.7575], ["O", 0.6176, 0.8291, 0.9058], ["O", 0.7041, 0.359, 0.9614], ["O", 0.305, 0.5798, 0.8362], ["O", 0.7788, 0.8424, 0.7245], ["Zr", 0.187, 0.1689, 0.6963], ["Hf", 0.0665, 0.1956, 0.763], ["O", 0.3316, 0.1894, 0.8432], ["O", 0.0068, 0.9742, 0.9559], ["O", 0.6951, 0.8263, 0.6708], ["O", 0.2238, 0.5175, 0.7244], ["O", 0.2666, 0.2898, 0.8964], ["O", 0.4843, 0.9787, 0.9603], ["O", 0.6892, 0.789, 0.7899], ["O", 0.7521, 0.0839, 0.8905], ["O", 0.5392, 0.8392, 0.8453], ["O", 0.0156, 0.5511, 0.9581], ["Hf", 0.1579, 0.1296, 0.8651], ["O", 0.8427, 0.6557, 0.6705], ["Hf", 0.1244, 0.8154, 0.8167], ["Hf", 0.7719, 0.9128, 0.874], ["Hf", 0.6459, 0.9954, 0.9343], ["O", 0.3441, 0.9531, 0.8184], ["O", 0.0568, 0.9357, 0.8368], ["O", 0.3219, 0.6649, 0.9602], ["O", 0.475, 0.9803, 0.6693], ["Hf", 0.6531, 0.6517, 0.7015], ["O", 0.1773, 0.7427, 0.8531], ["Hf", 0.8993, 0.9012, 0.802], ["O", 0.5678, 0.142, 0.917], ["O", 0.8509, 0.6377, 0.7239], ["O", 0.3267, 0.1731, 0.67]]}, "definitions": "The barrier for holes is the channel's valence edge less the insulator's, and that for electrons is the insulator's conduction edge less the channel's. By our own rule, the glass's valence edge passes over one filled level for every 20 anions, which in oxides usually puts it 0.2 to 0.7 eV under the highest, and with nitrogen can put it further. Its conduction edge passes over up to as many empty levels that are spread over fewer than ten atoms.", "run_times": ["r²SCAN and HSE06 on the channel's crystal (4 atoms): 11 s on 16 vCPUs (Intel Xeon).", "melt, quench and vibrations of the glass with PET-MAD, 6 runs (99 atoms): 1,699 to 2,197 s each on 4 vCPUs (AMD EPYC).", "r²SCAN relaxation of the glass in the DFT code, 6 runs (99 atoms): 256 to 1,039 s each on 16 vCPUs (AMD EPYC, Intel Xeon).", "levels of the glass in the DFT code, once with HSE06 and twice with dielectric-dependent PBE0, 6 runs (99 atoms): 452 to 1,726 s each on 16 vCPUs (AMD EPYC, Intel Xeon).", "melt and quench of the insulator on the channel with PET-MAD, 10 runs (282 atoms): 1,193 to 2,092 s each on 16 vCPUs (AMD EPYC).", "r²SCAN relaxation of the stack in the DFT code, 10 runs (372 atoms): 417 to 1,278 s each on 16 vCPUs (AMD EPYC, Intel Xeon)."]}